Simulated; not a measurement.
{"formula": "ZrPd5Pt2", "space_group": "Pbam", "property": "optical response and colour of a metal", "method": {"name": "r²SCAN", "program": "dft", "known_error": "In our tests on 21 metals, its reflectance near 633 nm missed the measured one by 4 percentage points in the median, but by 19 to 28 in copper, TiN and AuAl₂, and in an earlier test by 38 in VN."}, "notes": ["The spectrum is that of independent particles, without local fields or spin–orbit coupling. The free electrons' damping isn't calculated, but taken as 0.1 eV. The transitions between bands are smeared by 0.1 eV, and their lifetimes, which would smooth peaks and dips, are left out.", "A reflectance is a flat surface's at normal incidence, and the colour is that of its mirror reflection in daylight. They and ε are means over polarisations. The film is free-standing and has that mean ε, and the sunlight is AM1.5G. The sphere is far smaller than the wavelength, and a value for a range is a mean over photon energy.", "The lowest plasmon is taken as the first energy at which ε₁ rises through zero with an ε₂ under 2, or under 5 if that zero is sharp. The strongest peak of energy loss can lie far higher. Over 8 eV ε₁ often grazes zero, so the plasmon can be many eV wide, and another zero could have counted. Its energy hasn't been tested against measurement."], "structure": {"cell": {"a": 5.596, "b": 11.208, "c": 3.976}, "sites": [["Zr", "2a", 0, 0, 0], ["Pd", "2c", 0, 0.5, 0], ["Pd", "4g", 0.0041, 0.247, 0], ["Pd", "4h", 0.2502, 0.8738, 0.5], ["Pt", "4h", 0.2479, 0.6231, 0.5]], "relaxed_in": "r²SCAN", "starting_structure": "a calculated one from the Alexandria database"}, "values": {"unscreened_plasma_energy_of_free_electrons_eV": 3.54, "least_unscreened_plasma_energy_over_polarisations_eV": 2.91, "polarisation_of_plasmon_and_onset": "along a", "lowest_plasmon_eV": 21.47, "interband_onset_eV": null, "reflectance_percent": {"450 nm": 59, "550 nm": 64, "633 nm": 67, "650 nm": 67}, "permittivity_at_633_nm": {"ε1": -10, "ε2": 28}, "interband_ε2": {"0.5 eV": 74, "0.75 eV": 63, "1 eV": 58, "1.25 eV": 49, "1.5 eV": 46, "2 eV": 27, "3 eV": 15, "5 eV": 6.9}, "plasmonic_quality_−ε1/ε2_at_633_nm": 0.37, "colour_CIELAB": {"L*": 84, "a*": 0, "b*": 5, "C*": 5}, "sunlight_absorbed_by_an_opaque_piece_percent": 34, "daylight_through_a_10_nm_film_percent": 17, "width_of_hyperbolic_range_eV": 0.0, "absorption_of_a_small_sphere_in_water_um2_per_um3": {"400 to 700 nm": 14, "700 to 1350 nm": 3.1}, "mean_interband_ε2_from_800_to_2500_nm": 57}, "ground_state": {"method": "r²SCAN", "program": "dft", "energy_above_hull_meV_per_atom": 17, "magnetic_order": "none"}, "notes_on_the_results": {"notes": ["The free electrons' plasma energy is 3.54 eV (4.3 along a, 3.3 along b and 2.9 along c). The plasmon is given for light polarised along a, where the crystal conducts best. That polarisation's ε₁ first rises through zero at 8.71 eV, but with an ε₂ of 2.1 that is too damped to count as a plasmon. With such a loss a zero counts only if its width is under a fifth of its energy, and this one's width is 5.19 eV. The lowest zero that is sharp, or has little loss, is the plasmon at 21.47 eV.", "For light polarised along a, the ε₂ of the transitions between bands is already over 1 at 0.3 eV, the lowest energy that is looked at, so no onset is given. A clear window, in which it stays under 1 just above the plasmon, is looked for only where the plasmon lies under 5 eV.", "At 633 nm, depending on the polarisation, it reflects 65% along a, 65% along b and 70% along c, a contrast of 5 points.", "The absorption of a small sphere of it in water has no strong, clear peak between 0.5 and 5 eV, but rises to 77 μm² per μm³ by 5 eV. The sphere's plasmon needs ε₁ near −3.5 and a small ε₂.", "From 0.49 eV to 1.15 eV, ε₁ is negative for one polarisation and positive for another, and that is the widest of several such stretches. But to count as hyperbolic it has to be larger in size than ε₂ in both, and no such range is 0.05 eV wide. Within that stretch it comes nearest at 0.84 eV, where ε is −16 + 53i along a, −0.14 + 66i along b and 19 + 67i along c."]}, "run_times": {"this_property": ["r²SCAN single point with independent-particle optics (16 atoms, 240 k-points, 120-point k-mesh for the optics, 296 bands, k·p interpolation between the k-points): 3.2 min on 4 vCPUs (AMD EPYC)."]}}